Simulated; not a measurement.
{"material": "amorphous Nb₂O₅", "defect": "holes trapped by the film itself, singly and as a closed-shell pair", "method": "These results are calculated by density functional theory, in the hybrid HSE06 unless a key names another functional. The film is modelled by 6 periodic cells, with no surface, which were chosen from 8 for a low energy and a wide gap. First the learned potential PET-MAD-S 1.6 quenched them from the melt at about 60 K/ps, with springs to keep hot anions from pairing. r²SCAN then aged each by keeping whichever of over 100 local disturbances lowered it, and r²SCAN+rVV10 relaxed it to zero stress. Plain r²SCAN then relaxed its atoms once more. Each site is one cell, with the deepest trap that was found in it at each charge. A pair can lie elsewhere than a single carrier, or switch several bonds, so U needn't be one trap's. Our plane-wave PAW DFT code relaxed each charge at fixed volume and spin, first in r²SCAN (500 eV) from distorted starts and from the neighbouring charges' structures, and then in HSE06 (450 eV) from the best of those, at Γ. Spin–orbit coupling and zero-point motion are left out. Charged cells have Kumagai and Oba's correction, and vertical levels that of Gake et al., both in our own code, with the film's dielectric constants from perturbation theory in r²SCAN, at Γ in one to three of its cells.", "known_error": "In our tests, mostly on vacancies, H and main-group guests in oxides and nitrides, a site's thermodynamic level in HSE06 moved by 0.05 eV in VASP at the same structures (root mean square), by 0.2 in a cell four times as large, and by 0.2 with 60% more starts, which moved a mean of six sites by 0.1. Most hardly moved, and a few by 1 eV or more. Those starts moved HSE06's vertical levels by 0.4 eV, and formation energies in both HSE06 and r²SCAN by 0.2, apart from two sites in Si₃N₄. Where we compared them, HSE06's gaps of such cells lay from about 1.5 eV under measured ones (SiO₂ and AlN) to about 1 over (Nb₂O₅), so whether a level near an edge is in a real film's gap isn't settled.", "check_against_measurements": "In HSE06, eleven vertical levels in amorphous oxides were 0.9 eV from measured absorption, photoemission and detrapping energies (root mean square), which misses our bar of 0.6, though an absorption also has the attraction that these leave out. The error in a change was 1.2 eV, against 2.1 for predicting none. HSE06's thermodynamic levels in two silicate glasses failed against redox potentials in melts: under 80% of pairs were in order, and changes were worse than predicting none. A melt compensates each charge and these cells don't, and the errors follow the defect's charge, by about 1 eV for each unit.", "warnings": ["Some of these results are doubtful; see the notes after them."], "definitions": "A level is the Fermi level at which two relaxed charges are equal in energy, whatever barrier lies between them. A vertical level keeps the atoms of its first charge, and has no attraction between electron and hole. Each method's edges are its own highest filled and lowest empty levels of the same cell with nothing added. They can be tail states, and they and the film's own traps can lie on the miscoordinated atoms that a fast quench leaves. U is the level at which a charge gains an electron less that at which it loses one. A carrier counts as spread if under about half of it lies in a sphere of 15 atoms' volume. So small a cell can't hold a shallow, hydrogen-like state. A state with no unpaired electron is spin-restricted. Each method has its own state of each charge, which is the lowest that it found, except that one with a spread carrier has to be 0.7 eV lower to count. Charges that weren't tried can be lower, as the film itself can trap further carriers. A bond is any contact within 0.45 Å of the covalent radii's sum that no third atom bridges at over 80°. An atom's spin or share is that in its Voronoi cell.", "charges_tried": ["+2", "+1", "0"], "site": "3 of 6", "the_host_cells_atoms_by_number_of_bonds_in_r2scan": {"Nb": {"5": 15, "6": 15}, "O": {"1": 1, "2": 58, "3": 16}}, "structure_before_relaxing_made_from_the_r2scan_host": {"lattice_angstrom": [[11.75, 0.633, -0.668], [0.645, 11.845, -0.125], [-0.666, -0.126, 11.288]], "positions_angstrom": {"Nb1": [1.03, 0.92, 2.02], "Nb2": [6.25, 6.37, 5.54], "Nb3": [9.47, 6.59, 7.51], "Nb4": [0.09, 5.66, 10.86], "Nb5": [8.67, 11.7, 2.58], "Nb6": [3.38, 1.25, 7.48], "Nb7": [7.67, 9.99, 5.07], "Nb8": [6.0, 10.78, 8.37], "Nb9": [1.45, 8.86, 9.73], "Nb10": [4.15, 7.57, 7.63], "Nb11": [0.58, 3.43, 3.97], "Nb12": [4.41, 10.89, 3.3], "Nb13": [10.33, 3.9, 0.17], "Nb14": [7.87, 1.0, 9.8], "Nb15": [3.02, 8.23, 1.45], "Nb16": [5.35, 5.57, 0.38], "Nb17": [8.55, 8.78, 1.17], "Nb18": [7.04, 7.08, 9.2], "Nb19": [11.42, 10.81, 0.43], "Nb20": [7.35, 1.25, 6.17], "Nb21": [3.65, 2.7, 1.83], "Nb22": [4.13, 3.24, 5.2], "Nb23": [2.99, 4.23, 8.83], "Nb24": [11.64, 7.61, 2.38], "Nb25": [9.48, 4.25, 5.51], "Nb26": [8.15, 5.89, 2.36], "Nb27": [5.71, 0.15, 0.56], "Nb28": [2.42, 10.56, 6.39], "Nb29": [11.21, 9.23, 5.81], "Nb30": [0.96, 0.78, 9.57], "O31": [3.59, 1.39, 5.61], "O32": [8.13, 5.75, 6.13], "O33": [9.82, 11.8, 10.52], "O34": [11.18, 2.21, 0.68], "O35": [1.4, 8.02, 2.43], "O36": [2.39, 2.18, 9.06], "O37": [2.99, 0.69, 2.69], "O38": [10.12, 4.75, 7.2], "O39": [0.55, 10.19, 6.32], "O40": [8.37, 9.8, 3.23], "O41": [4.38, 6.92, 1.26], "O42": [5.96, 10.76, 4.26], "O43": [0.61, 1.54, 3.81], "O44": [8.98, 5.08, 0.81], "O45": [5.41, 10.92, 1.61], "O46": [3.13, 9.54, 0.25], "O47": [1.53, 0.48, 7.44], "O48": [7.92, 1.45, 7.94], "O49": [4.5, 1.59, 0.55], "O50": [10.93, 4.51, 10.37], "O51": [11.27, 4.06, 4.86], "O52": [7.1, 8.36, 5.47], "O53": [9.52, 9.92, 5.86], "O54": [7.16, 11.25, 6.5], "O55": [5.01, 0.95, 8.31], "O56": [6.58, 4.9, 1.52], "O57": [6.75, 6.25, 3.79], "O58": [10.7, 7.01, 9.0], "O59": [3.63, 3.28, 7.21], "O60": [3.09, 8.11, 9.21], "O61": [2.89, 8.8, 6.75], "O62": [5.62, 6.55, 10.44], "O63": [-0.64, 1.27, 9.3], "O64": [8.01, 10.63, 0.9], "O65": [1.81, 2.95, 2.11], "O66": [8.24, 7.96, 7.9], "O67": [11.47, 8.71, 4.04], "O68": [10.56, 7.38, 6.26], "O69": [1.22, 10.91, 1.94], "O70": [9.6, 7.29, 2.31], "O71": [5.97, 2.27, 5.8], "O72": [6.38, 1.14, 10.79], "O73": [8.73, 2.6, 5.62], "O74": [1.8, 1.0, 0.18], "O75": [5.57, 8.88, 8.31], "O76": [5.22, 10.97, 10.11], "O77": [4.25, 11.04, 7.22], "O78": [11.06, 4.28, 2.01], "O79": [1.36, 7.1, 11.11], "O80": [8.55, 2.7, 10.36], "O81": [10.53, 9.32, 1.21], "O82": [6.77, 1.03, 2.1], "O83": [4.68, 2.9, 3.36], "O84": [1.67, 10.66, 9.24], "O85": [4.66, 7.4, 5.75], "O86": [0.39, 8.4, 8.26], "O87": [2.94, 10.87, 4.67], "O88": [5.23, 4.76, 5.5], "O89": [3.89, 9.15, 2.89], "O90": [11.77, 6.78, 0.6], "O91": [7.25, 7.58, 1.66], "O92": [7.82, 8.21, 10.68], "O93": [10.33, 11.96, 1.94], "O94": [0.59, 5.56, 3.88], "O95": [3.26, 5.87, 7.88], "O96": [4.34, 4.32, 10.01], "O97": [5.9, 6.48, 7.7], "O98": [8.22, 5.74, 9.12], "O99": [8.58, 12.06, 4.48], "O100": [3.9, 4.32, 1.0], "O101": [2.45, 3.8, 4.68], "O102": [8.96, 4.92, 3.73], "O103": [1.45, 4.71, 9.76], "O104": [7.69, 11.03, 9.02], "O105": [-0.15, 9.23, 11.01]}}, "gap_in_hse06_ev": 4.45, "gap_in_r2scan_ev": 3.34, "levels": [{"charges": "+2/+1", "above_valence_edge_in_hse06_ev": 2.3, "below_conduction_edge_in_hse06_ev": 2.15, "above_valence_edge_in_r2scan_ev": 1.33}, {"charges": "+1/0", "above_valence_edge_in_hse06_ev": 1.1, "below_conduction_edge_in_hse06_ev": 3.35, "above_valence_edge_in_r2scan_ev": 0.43}, {"charges": "+2/0", "above_valence_edge_in_hse06_ev": 1.7, "below_conduction_edge_in_hse06_ev": 2.75, "above_valence_edge_in_r2scan_ev": 0.88}], "vertical_levels": [{"from_charge": "+1", "to_charge": "0", "above_valence_edge_in_hse06_ev": 2.78, "below_conduction_edge_in_hse06_ev": 1.67}], "u_by_charge_in_hse06_ev": {"+1": -1.19}, "states_in_hse06": [{"charge": "+2", "unpaired_electrons": 0, "carriers": "bound", "lowest_of_the_charges_tried_at_fermi_levels": "below 1.70 eV", "correction_included_in_hse06_ev": 0.11, "new_bonds_between_anions": ["O34–O78 at 1.43 Å"], "trapped_pairs": [{"what": "two holes, in a new bond", "mainly_on": [{"atom": "O34", "bonds": "O at 1.44, Nb at 2.03, Nb at 2.17 Å"}, {"atom": "O78", "bonds": "O at 1.44, Nb at 2.04, Nb at 2.21 Å"}]}], "unpaired_electrons_tried_in_either_method": [0], "starts": {"HSE06": 2, "r²SCAN": 11}, "largest_force_ev_per_angstrom": 0.042, "relaxed_positions_of_atoms_that_moved_over_0.15_angstrom": {"Nb1": [1.18, 0.87, 2.07], "Nb11": [0.7, 3.39, 4.06], "Nb12": [4.47, 10.72, 3.26], "Nb13": [10.16, 4.05, -0.04], "O34": [11.09, 2.57, 1.0], "O39": [0.64, 10.12, 6.19], "O44": [9.0, 5.24, 0.79], "O63": [-0.68, 1.3, 9.13], "O67": [11.58, 8.51, 4.03], "O74": [1.52, 1.07, 0.19], "O78": [10.92, 3.73, 1.83], "O94": [0.34, 5.29, 3.59], "O101": [2.38, 3.75, 4.82]}}, {"charge": "+1", "unpaired_electrons": 1, "carriers": "bound", "correction_included_in_hse06_ev": 0.03, "atoms_with_most_spin": [{"atom": "O78", "spin": 0.76, "bonds": "Nb at 2.02, Nb at 2.06 Å"}, {"atom": "O34", "spin": 0.17, "bonds": "Nb at 1.90, Nb at 1.94 Å"}], "other_minima": [{"uncorrected_energy_over_this_in_hse06_ev": 0.19, "unpaired_electrons": 1}, {"uncorrected_energy_over_this_in_hse06_ev": 0.42, "unpaired_electrons": 1}], "unpaired_electrons_tried_in_either_method": [1], "starts": {"HSE06": 6, "r²SCAN": 9}, "largest_force_ev_per_angstrom": 0.021, "relaxed_positions_of_atoms_that_moved_over_0.15_angstrom": {"Nb11": [0.69, 3.38, 4.1], "O78": [11.03, 4.09, 1.99], "O94": [0.45, 5.4, 3.73]}}, {"charge": "0", "unpaired_electrons": 0, "lowest_of_the_charges_tried_at_fermi_levels": "above 1.70 eV", "unpaired_electrons_tried_in_either_method": [0], "starts": {"HSE06": 2, "r²SCAN": 3}, "largest_force_ev_per_angstrom": 0.017}], "notes_on_the_results": {"warnings": ["A later check found that this learned potential's quench tends to leave Nb₂O₅ too open. We haven't tested how that affects the defects."]}}